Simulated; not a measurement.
{"formula": "CdAsP", "space_group": "I2_12_12_1", "property": "point defect", "of": {"defect": "Se on P's site"}, "method": {"name": "HSE06 supercell at one k-point, with the atoms held where r²SCAN left them after a search in PBEsol, and corrected for its size", "program": "VASP 6.6.1, with our DFT code for the band gap and the permittivities, and pydefect 0.10.1 for the correction"}, "notes": ["Charges from +1 to −1 were calculated, in a supercell of 48 atoms whose images lie 11.2 Å apart. There, at one mean-value k-point, away from Γ, VASP relaxed eleven defect structures with PBEsol, and then, with r²SCAN, the best at each charge that the defect held. A relaxation stops, often at its first step in the second functional, once it is predicted to gain under 4 meV more in the first or 8 meV in the second, and that gain is counted. One that runs out of steps may have up to 50 meV left. The size correction (after Kumagai and Oba) uses a static permittivity of 13.0 to 17.0 by axis.", "Only the nearest neighbours are listed, so longer bonds may be left out.", "A shallow level's depth isn't the hybrid's own, since the model takes its mass and permittivity from the study in r²SCAN."], "values": {"host_band_gap_eV": 1.15, "stable_charges": [1, 0], "transition_levels": [{"charges": "+1/0", "above_valence_band_eV": 1.13, "below_conduction_band_eV": 0.01, "kind": "shallow donor"}]}, "structure": {"cell": {"a": 4.594, "b": 7.627, "c": 8.175}, "sites": [["Cd", "4a", 0.1351, 0, 0.25], ["As", "4b", 0.25, 0.5579, 0], ["P", "4c", 0, 0.25, 0.6711]], "relaxed_in": "r²SCAN", "starting_structure": "a calculated one from the Materials Project"}, "ground_state": {"method": "r²SCAN", "program": "our DFT code", "energy_above_hull_meV_per_atom": 30, "magnetic_order": "none"}, "notes_on_the_results": {"notes": ["VASP then ran HSE06 on three of the defect's structures and on the perfect cell, with the atoms held. Those are the states that were stable in r²SCAN or might become so, and the hybrid hasn't tested any other charge. The valence-band top is the perfect cell's highest level, moved by r²SCAN's step from its k-point to the true top, and the gap of 1.1 eV is HSE06's by our DFT code.", "As the Fermi level rises through the gap, the defect's charge goes from +1 to 0. (+1/0) is shallow: no deeper state of its electron was found, and a hydrogen-like model with a calculated band mass of 0.27 free-electron masses binds it by roughly 0.015 eV. No negative state was found to be stable in the gap.", "Counting from the valence-band top, the study from r²SCAN's energies, in the same gap, has (+1/0) shallow, about 0.015 eV from the conduction-band bottom by a hydrogen-like model.", "At a charge of +1, it has 2 As at 2.45 Å and 2 Cd at 2.86 to 2.89 Å, where P had 2 As at 2.33 Å and 2 Cd at 2.62 Å.", "The remaining notes are on the crystal's structure and ground state.", "At its size, the gap in r²SCAN is typically 20 to 40% too narrow, by our tests, and can be under half the real one."], "on_the_method": {"known_error": "Twenty donors' levels were 0.13 eV from measured ones on average, but the eight deeper than 0.1 eV were 0.3 off and the worst 1.2."}}, "run_times": {"this_property": ["Our DFT code, r²SCAN single point (6 atoms, 75 k-points): 4 s on 4 vCPUs (AMD EPYC 9R45).", "Our DFT code, HSE06 single point with band energies (6 atoms, 144 k-points, bands at 2 k-points): 67 s on 16 vCPUs (Intel Xeon).", "Our DFT code, r²SCAN single point with band energies (6 atoms, 144 k-points, bands at 4 k-points): 5 s on 4 vCPUs (AMD EPYC).", "Our DFT code, r²SCAN DFPT Γ-point phonons, permittivity and Born charges with their ground state (6 atoms, 160 k-points, 640-point k-mesh for the density and further k-points of its own for the field's response): 50 s on 16 vCPUs (AMD EPYC).", "pydefect, finite-size charge corrections, 11 runs: 2 to 3 s each on 4 vCPUs (AMD EPYC), summing to 25 s.", "Its runs, timed or not, include those on the perfect crystal, and the semilocal search for the defect's structures."]}}